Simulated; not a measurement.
{"formula": "NbSnSb", "space_group": "Fddd", "property": "Mössbauer parameters", "of": {"nucleus": "119Sn"}, "method": {"name": "r²SCAN", "program": "dft", "known_error": "In our tests its isomer shifts missed 27 measured ones by 0.12 mm/s on average, and its splittings were typically a quarter off, and too large for tin(II)."}, "notes": ["The parameters are for atoms at rest. Velocities are for the γ ray of 23.87 keV. The splitting has the sign of eQVzz, for the excited level's tabulated quadrupole moment Q of −132 mb (Stone, IAEA, INDC(NDS)-0833, 2021).", "The isomer shift is against CaSnO₃ or SnO₂, from the density at the nucleus by a straight line that is fitted to the measured shifts of 27 sites. How well it ranks similar crystals hasn't been tested.", "Spin–orbit coupling is left out, which can move the gradients at and beside Sn and Sb. In our tests it moved some heavy elements' by next to nothing, and Bi's in Bi₂Se₃ by over half.", "The remaining notes are on the crystal's structure and ground state.", "r²SCAN puts grey tin, the reference for Sn, about 0.1 eV per atom too far below white tin, the metal (against the real difference in Mehl et al., arXiv:2010.07168). So a metal's formation energy can be about 0.1 eV too high for each Sn atom, as our fit to measured intermetallics also finds, with a wide scatter. That changes its energy above the hull only where elemental Sn is a competing phase."], "caution": "The crystal's structure or ground state is in some doubt; see the notes after the results.", "values": {"sites": {"Sn": {"isomer_shift_mm_per_s": 2.09, "quadrupole_splitting_mm_per_s": 2.06, "Vzz_1e21_V_per_m2": -24.3, "asymmetry": 0.36, "Vzz_axis": "at 21° to its shortest bond (to Nb)"}}}, "structure": {"origin_choice": 2, "cell": {"a": 5.531, "b": 9.882, "c": 19.506}, "sites": [["Nb", "16g", 0.125, 0.125, 0.2513], ["Sn", "16f", 0.125, 0.2937, 0.125], ["Sb", "16g", 0.125, 0.125, 0.5503]], "relaxed_in": "r²SCAN", "starting_structure": "a calculated one from the Alexandria database"}, "ground_state": {"method": "r²SCAN", "program": "dft", "energy_above_hull_meV_per_atom": 20, "magnetic_order": "none"}, "notes_on_the_results": {"notes": ["By Löwdin's projections, Sn's valence shell holds 1.43 s and 2.61 p electrons, of which the p orbital along the axis of Vzz holds 1.02 electrons, and the two across it 0.79 each on average. These counts move charge from anions to cations, so they compare only between sites with like neighbours, and to about 0.03 electron. In our tests such counts followed large changes of a gradient, but not always those of about 10%. In a few test crystals an s electron was worth about +3.6 mm/s of shift, and a p electron −0.4.", "The remaining notes are on the crystal's structure and ground state.", "Learned potentials relaxed some other structures of this formula and put them higher, and DFT didn't calculate them, so one may still be lower."]}, "run_times": {"this_property": ["r²SCAN single point with electric field gradients (12 atoms, 768 k-points): 19 s on 16 vCPUs (AMD EPYC).", "r²SCAN single point with electric field gradients (12 atoms, 324 k-points): 26 s on 4 vCPUs (AMD EPYC).", "r²SCAN single point (12 atoms, 324 k-points): 43 s on 4 vCPUs (AMD EPYC).", "Together these used 9.7 vCPU-minutes."]}}